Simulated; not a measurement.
{"formula": "BaPdS2", "space_group": "Cmcm", "property": "point defect", "of": {"defect": "interstitial Pd"}, "method": {"name": "r²SCAN+rVV10 supercell at one k-point, searched from several starting structures in PBEsol, corrected for its size, and set against HSE06's band edges", "program": "VASP 6.6.1, with our DFT code for the band edges and the permittivity, and pydefect 0.10.1 for the correction", "known_error": "This sort of defect wasn't checked systematically, but donors' levels deeper than 0.1 eV were 0.4 eV from measured ones on average, and anion vacancies' 0.6 eV; formation energies were 0.5 eV off for Schottky and Frenkel pairs, nearly all in halides, and a like calculation of neutral oxygen vacancies was 0.8 eV off."}, "caution": "Some of these results are doubtful; see the notes after them.", "values": {"host_band_gap_eV": 1.19, "stable_charges": [2, 0], "further_charges_may_be_stable": true, "transition_levels": [{"charges": "+2/0", "above_valence_band_eV": 0.34, "below_conduction_band_eV": 0.85}], "formation_energy_with_fermi_level_at_valence_band_top_eV": {"+2": 0.17, "+1": 1.17, "0": 0.86}, "formation_energy_with_fermi_level_in_mid_gap_eV": 0.86, "growth_for_these_energies": {"favours_the_defect": "most", "chemical_potentials_from_elements_at_0_K_eV": {"Pd": -0.09}, "in_equilibrium_with": ["the phases into which the crystal would decompose, in its place", "solid PdS from the Materials Project", "solid Pd₁₆S₇ from the Materials Project"]}, "opposite_growth": {"chemical_potentials_from_elements_at_0_K_eV": {"Pd": -0.61}, "in_equilibrium_with": ["the phases into which the crystal would decompose, in its place", "solid BaS from the Materials Project", "solid PdS from the Materials Project", "solid BaPd₂S₄ from the Materials Project"], "adds_to_formation_energy_eV": 0.52}}, "structure": {"cell": {"a": 6.782, "b": 10.663, "c": 5.6}, "sites": [["Ba", "4c", 0, 0.3496, 0.25], ["Pd", "4a", 0, 0, 0], ["S", "8g", 0.2374, 0.0965, 0.25]], "relaxed_in": "r²SCAN+rVV10", "starting_structure": "a calculated one from the Materials Project"}, "ground_state": {"method": "r²SCAN+rVV10", "program": "our DFT code", "energy_above_hull_meV_per_atom": 15, "magnetic_order": "none"}, "notes_on_the_results": {"notes": ["Charges from +4 to 0 were calculated, in a supercell of 48 atoms whose images lie 10.7 Å apart. There, at one mean-value k-point, away from Γ, VASP relaxed ten defect structures with PBEsol, and then, with r²SCAN+rVV10, the best at each charge that the defect held. A relaxation stops, often at its first step in the second functional, once it is predicted to gain under 4 meV more in the first or 8 meV in the second, and that gain is counted. One that runs out of steps may have up to 50 meV left. The size correction (after Kumagai and Oba) uses a static permittivity of 10 to 27 by axis, from our DFT code's perturbation theory with r²SCAN. That functional gives this crystal a direct gap of only 0.32 eV, so the permittivity is a rough one, from a coarse k-mesh that avoids the points of high symmetry.", "Aligned by the mean electrostatic potential, HSE06's valence-band top lies 0.67 eV below r²SCAN+rVV10's, and its conduction-band bottom 0.24 eV above r²SCAN+rVV10's, whose gap is 0.28 eV with the supercell's settings. Unless it is said below, a deep level stays put while those edges move, so its depth changes by that edge's shift.", "The level (+2/0) takes more than one electron at once (negative U), and there the charge +1 lies 0.65 eV higher.", "At a charge of +2, it has 4 S at 2.38 Å, and 2 Ba atoms have moved 0.8 Å away from it. At a charge of 0, it has 2 S at 2.44 Å and 2 Pd at 2.87 Å.", "These energies put the crystal 15 meV per atom above its competing phases of other formulas, which is within the functional's error, so it is taken as level with them, which narrows the chemical potentials' range or fixes them. From its element at 0 K, whatever else that would form, it costs 0.09 eV less.", "Where Pd has a partly filled d or f shell, its levels are less sure, since r²SCAN misplaces such a shell. No run was made at a negative charge, since the search stops where PBEsol shows no level of the defect's own for more electrons, so such a state isn't ruled out. Not every starting structure settled in the search for a distortion that traps an electron at a charge of +2, so a lower state at a charge of +1 may have been missed.", "The level (+2/0) lies inside r²SCAN's own valence band, and would leave the gap if it moved with that edge to HSE06's. Each charge's spin was chosen at a k-point that splits degenerate levels, and in PBEsol unless another came close there, so a higher one may be the true one. Only its likeliest places were calculated, so a lower one may have been missed. Only the nearest neighbours are listed, so longer bonds may be left out.", "The remaining notes are on the crystal's structure and ground state.", "In r²SCAN+rVV10, a gap as narrow as this crystal's is often half the real one, or less."]}, "run_times": {"this_property": ["Our DFT code, r²SCAN single point, 2 runs (8 atoms): 9 s (48 k-points) and 11 s (192 k-points) on 4 vCPUs (AMD EPYC).", "Our DFT code, r²SCAN single point with band energies, 3 runs (8 atoms): from 6 s (105 k-points, bands at 4 k-points) to 20 s (120 k-points, bands at 108 k-points) on 4 vCPUs (AMD EPYC), summing to 37 s.", "Our DFT code, HSE06 single point with band energies (8 atoms, 105 k-points, bands at 1 k-point): 78 s on 16 vCPUs (AMD EPYC).", "Our DFT code, r²SCAN DFPT permittivity and Born charges with their ground state (8 atoms, 48 k-points): 3.3 min on 4 vCPUs (AMD EPYC).", "Our DFT code, r²SCAN DFPT Γ-point phonons with their ground state (8 atoms, 48 k-points): 5.0 min on 16 vCPUs (AMD EPYC).", "pydefect, finite-size charge corrections, 10 runs: 2 to 3 s each on 4 vCPUs (Intel Xeon), summing to 21 s.", "Its runs, timed or not, include those on the perfect crystal, and any on an element, but not those behind its hull of competing phases."]}}